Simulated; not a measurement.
{"formula": "Ca2RhIrSn4", "space_group": "Amm2", "property": "optical response and colour of a metal", "method": {"name": "r²SCAN", "program": "dft", "known_error": "In our tests on 21 metals, its reflectance near 633 nm missed the measured one by 4 percentage points in the median, but by 19 to 28 in copper, TiN and AuAl₂, and in an earlier test by 38 in VN."}, "notes": ["The spectrum is that of independent particles, without local fields or spin–orbit coupling. The free electrons' damping isn't calculated, but taken as 0.1 eV. The transitions between bands are smeared by 0.1 eV, and their lifetimes, which would smooth peaks and dips, are left out.", "A reflectance is a flat surface's at normal incidence, and the colour is that of its mirror reflection in daylight. They and ε are means over polarisations. The film is free-standing and has that mean ε, and the sunlight is AM1.5G. The sphere is far smaller than the wavelength, and a value for a range is a mean over photon energy.", "The lowest plasmon is taken as the first energy at which ε₁ rises through zero with an ε₂ under 2, or under 5 if that zero is sharp. The strongest peak of energy loss can lie far higher. Over 8 eV ε₁ often grazes zero, so the plasmon can be many eV wide, and another zero could have counted. Its energy hasn't been tested against measurement."], "values": {"unscreened_plasma_energy_of_free_electrons_eV": 4.02, "least_unscreened_plasma_energy_over_polarisations_eV": 3.45, "polarisation_of_plasmon_and_onset": "along b", "lowest_plasmon_eV": 14.86, "interband_onset_eV": null, "reflectance_percent": {"450 nm": 45, "550 nm": 44, "633 nm": 45, "650 nm": 45}, "permittivity_at_633_nm": {"ε1": 2.2, "ε2": 14}, "interband_ε2": {"0.5 eV": 47, "0.75 eV": 28, "1 eV": 18, "1.25 eV": 23, "1.5 eV": 18, "2 eV": 14, "3 eV": 12, "5 eV": 8.5}, "colour_CIELAB": {"L*": 73, "a*": 1, "b*": 0, "C*": 1}, "sunlight_absorbed_by_an_opaque_piece_percent": 47, "daylight_through_a_10_nm_film_percent": 32, "width_of_hyperbolic_range_eV": 0.0, "absorption_of_a_small_sphere_in_water_um2_per_um3": {"400 to 700 nm": 17, "700 to 1350 nm": 7.6}, "mean_interband_ε2_from_800_to_2500_nm": 25}, "structure": {"cell": {"a": 7.526, "b": 4.344, "c": 10.875}, "sites": [["Ca", "2a", 0, 0, 0], ["Ca", "2b", 0.5, 0, 0.1338], ["Rh", "2a", 0, 0, 0.2771], ["Ir", "2b", 0.5, 0, 0.8555], ["Sn", "4c", 0.2021, 0, 0.7107], ["Sn", "4c", 0.2963, 0, 0.4202]], "relaxed_in": "r²SCAN", "starting_structure": "a calculated one from the Open Quantum Materials Database"}, "ground_state": {"method": "r²SCAN", "program": "dft", "energy_above_hull_meV_per_atom": 2, "magnetic_order": "none"}, "notes_on_the_results": {"notes": ["The free electrons' plasma energy is 4.02 eV (3.8 along a, 4.7 along b and 3.4 along c). The plasmon is given for light polarised along b, where the crystal conducts best. That polarisation's ε₁ first rises through zero at 1.79 eV, but with an ε₂ of 10 that is too damped to count as a plasmon. The lowest zero that is sharp, or has little loss, is the plasmon at 14.86 eV.", "For light polarised along b, the ε₂ of the transitions between bands is already over 1 at 0.3 eV, the lowest energy that is looked at, so no onset is given. A clear window, in which it stays under 1 just above the plasmon, is looked for only where the plasmon lies under 5 eV.", "At 633 nm, by axis, ε is 3.6 + 14i along a, 3.2 + 11i along b and −0.28 + 18i along c. Depending on the polarisation, it reflects 44% along a, 39% along b and 52% along c, a contrast of 13 points.", "The absorption of a small sphere of it in water has no strong, clear peak between 0.5 and 5 eV, but rises to 57 μm² per μm³ by 5 eV. The sphere's plasmon needs ε₁ near −3.5 and a small ε₂.", "From 3.71 eV to 4.82 eV, ε₁ is negative for one polarisation and positive for another, and that is the widest of several such stretches. But to count as hyperbolic it has to be larger in size than ε₂ in both, and no such range is 0.05 eV wide. Within that stretch it comes nearest at 4.01 eV, where ε is −2.4 + 13i along a, 2.0 + 11i along b and 0.56 + 9.6i along c."]}, "run_times": {"this_property": ["r²SCAN single point with independent-particle optics (8 atoms, 320 k-points, 71 empty bands, k·p interpolation between the k-points): 73 min on 4 vCPUs (AMD EPYC)."]}}